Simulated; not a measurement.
{"formula": "Sr3Al2SnSi", "space_group": "Imm2", "property": "plasma frequency and Fermi velocity", "method": {"name": "r²SCAN", "program": "The DFT code and BoltzTraP2 26.3.1", "known_error": "In our tests on 28 metals, its plasma frequencies missed the measured ones by 13% in the median and were mostly too high, most of all in the magnets Fe and FeSn, at 1.7 and 2.6 times the measured."}, "notes": ["BoltzTraP2 interpolated the bands from 484 irreducible k-points. The sums over the Fermi surface are at 300 K, without spin–orbit coupling. The plasma frequency is Drude's, unscreened. All electrons are taken to have one mean free path λ, which isn't calculated. Correlations that make electrons heavier are left out."], "structure": {"cell": {"a": 4.348, "b": 4.925, "c": 19.573}, "sites": [["Sr", "2a", 0, 0, 0], ["Sr", "2a", 0, 0, 0.3679], ["Sr", "2b", 0, 0.5, 0.6783], ["Al", "2b", 0, 0.5, 0.1125], ["Al", "2b", 0, 0.5, 0.2424], ["Sn", "2a", 0, 0, 0.8226], ["Si", "2a", 0, 0, 0.5431]], "relaxed_in": "r²SCAN", "starting_structure": "a calculated one from the Open Quantum Materials Database"}, "values": {"plasma_frequency_eV": 2.3, "rms_fermi_velocity_1e5_m_per_s": 4.6, "resistivity_times_mean_free_path_1e-16_ohm_m2": 44.9, "lowest_plasma_frequency_eV": 0.82, "highest_plasma_frequency_eV": 2.92, "resistivity_times_mean_free_path_along_best_axis_1e-16_ohm_m2": 26.3, "resistivity_times_mean_free_path_along_worst_axis_1e-16_ohm_m2": 352}, "ground_state": {"method": "r²SCAN", "program": "dft", "energy_above_hull_meV_per_atom": 15, "magnetic_order": "none"}, "notes_on_the_results": {"notes": ["The plasma frequency is 2.92 eV along a, 2.59 along b and 0.82 along c, with a root mean square of 2.30. On their own k-mesh, these sums have 0.29 states per eV and atom at the Fermi level.", "The resistivity times λ is 26.3 × 10⁻¹⁶ Ω m² along a, 38.4 along b and 352 along c, with a harmonic mean of 44.9."]}, "run_times": {"this_property": ["r²SCAN single point with band energies (7 atoms, 200 k-points, bands at 73 k-points): 27 s on 4 vCPUs (AMD EPYC).", "r²SCAN single point with band energies, 4 runs (7 atoms, 200 k-points): from 9 s (bands at 192 k-points) to 14 s (bands at 484 k-points) on 16 vCPUs (AMD EPYC), summing to 48 s.", "BoltzTraP2, band interpolation and Boltzmann transport, 3 runs (7 atoms, 3 bands): from 3 s (73 irreducible k-points) to 3 s (484 irreducible k-points) on 4 vCPUs (AMD EPYC), summing to 9 s.", "Together these used 15 vCPU-minutes."]}}